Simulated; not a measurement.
{"formula": "Sn3P4", "space_group": "C2/m", "property": "Bader charges", "method": {"name": "r²SCAN, with Bader's analysis of the density", "program": "our DFT code", "known_error": "In our tests on over 100 crystals, our DFT code's and VASP's mean charges of an element differed by 0.01 e in the median, and by about 0.3 e at most, in perchlorates, where our DFT code's match a calculation with all the electrons."}, "notes": ["Sites are numbered by element in the order of the structure's list, and are given only where an element's atoms differ by 0.05 e or more.", "A Bader charge is not an oxidation state: in a salt it's usually smaller, and in an alloy it also counts how the atoms share the space.", "Our own script averages the atoms' charges, and gives any maximum of the density on a bond between two like atoms of a non-metal or metalloid to those atoms.", "Electrons between the atoms, as in an electride, count as an atom's unless the density has a maximum there.", "The values leave out spin–orbit coupling."], "values": {"mean_charges_e": {"Sn": 0.94, "P": -0.7}, "charges_of_unlike_sites_e": {"Sn1": 1.0, "Sn2": 0.9, "P1": -0.55, "P2": -0.86}, "mean_basin_volumes_Å3": {"Sn": 21.1, "P": 24.4}}, "structure": {"cell": {"a": 14.151, "b": 3.876, "c": 6.568, "beta": 116.66}, "sites": [["Sn", "2a", 0, 0, 0], ["Sn", "4i", 0.311, 0, 0.2712], ["P", "4i", 0.0676, 0, 0.4689], ["P", "4i", 0.3528, 0, 0.9272]], "relaxed_in": "r²SCAN", "starting_structure": "a calculated one from the Open Quantum Materials Database"}, "ground_state": {"method": "r²SCAN", "program": "our DFT code", "energy_above_hull_meV_per_atom": 88, "magnetic_order": "none"}, "notes_on_the_results": {"notes": ["The remaining notes are on the crystal's structure and ground state.", "Another structure of this formula, one built by analogy with a form of Sn₃As₄, in space group P-43m, lies 7 meV per atom below the crystal."]}, "run_times": {"this_property": ["Our DFT code, r²SCAN single point with Bader charges (7 atoms, 640 k-points): 11 s on 16 vCPUs (Intel Xeon)."]}}